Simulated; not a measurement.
{"formula": "Rb2HPO4", "space_group": "P2_1", "property": "spin–orbit splittings at the band edges", "method": {"name": "r²SCAN with spin–orbit coupling", "program": "dft", "known_error": "In our tests on 11 semiconductors with no atom heavier than tellurium, r²SCAN's split-off energies were typically 5% under the measured ones (in Carrier and Wei, arXiv:cond-mat/0403409), while its gaps are usually too narrow, and its spin splittings have had only one test against measurement (Sakano et al., arXiv:1205.3005)."}, "notes": ["The bands, and so the gap, were made self-consistent with spin–orbit coupling, with no atom moved.", "The remaining notes are on the crystal's structure and ground state.", "The gap in r²SCAN is typically 20 to 30% too narrow, by our tests."], "structure": {"cell": {"a": 6.064, "b": 7.989, "c": 6.161, "beta": 117.13}, "sites": [["Rb", "2a", 0.0096, 0, 0.4897], ["Rb", "2a", 0.3612, 0.2766, 0.2296], ["H", "2a", 0.4765, 0.9819, 0.0563], ["P", "2a", 0.3191, 0.7421, 0.1171], ["O", "2a", 0.1339, 0.7606, 0.8498], ["O", "2a", 0.2073, 0.7253, 0.2914], ["O", "2a", 0.477, 0.9175, 0.196], ["O", "2a", 0.4886, 0.1048, 0.846]], "relaxed_in": "r²SCAN", "starting_structure": "a guess, made by putting other elements into another crystal's structure, and relaxing or resizing it with learned potentials"}, "values": {"r²SCAN_gap_without_the_coupling_eV": 5.01, "r²SCAN_gap_with_the_coupling_eV": 5.01, "valence_top_at": "Γ", "conduction_bottom_at": "Γ", "valence_spin_splitting_meV": 0, "valence_spin_splitting_coefficient_α_eV_Å": "under 0.05", "conduction_spin_splitting_meV": 0, "conduction_spin_splitting_coefficient_α_eV_Å": "under 0.05"}, "ground_state": {"method": "r²SCAN", "program": "dft", "energy_above_hull_meV_per_atom": 0, "magnetic_order": "none"}, "notes_on_the_results": {"notes": ["Without the coupling, neither edge is a threefold level that lies clear of the other bands, so no split-off energy is given.", "Spins at the valence edge: the band's two branches lie within 1 meV of each other. Near Γ they have no splitting that is linear in k, or one with a coefficient under 0.05 eV Å. The fit gives about 0.007, which is too small to be resolved here.", "Spins at the conduction edge: the band's two branches lie within 1 meV of each other. Near Γ they have no splitting that is linear in k, or one with a coefficient under 0.05 eV Å."]}, "run_times": {"this_property": ["r²SCAN+SOC single point with band energies (16 atoms, 45 k-points, with a search for the band edges over many further k-points): 34 s on 16 vCPUs (AMD EPYC)."]}}